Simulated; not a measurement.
{"formula": "Y2VO4(PO4)", "space_group": "I-4m2", "property": "Seebeck coefficient against doping and temperature", "of": {"carriers": "holes"}, "method": {"name": "Boltzmann equation at a constant relaxation time, on HSE06's bands with spin–orbit coupling, as our own script fitted them to its levels and r²SCAN's", "program": "The DFT code and BoltzTraP2 26.3.1", "known_error": "In our only tests with gaps over 1 eV in r²SCAN, on three oxides and TiCoSb, whose gaps reach 2.2 eV, it fell short of all 14 measured coefficients, typically by a third."}, "notes": ["BoltzTraP2 interpolated the bands from 77 k-points that symmetry leaves distinct, and misses further points near the edges by about 1 meV.", "Each mass is that of one parabolic band with as many holes and the same conductivity or Seebeck coefficient.", "The values without an axis are for grains of all orientations side by side.", "While one sign of carrier conducts, the coefficient depends on how the relaxation time changes with energy, and not on its length. The second set of values has scattering in proportion to the density of states, which in doped crystals missed measurements by more, nearly always falling short, and sometimes had the wrong sign.", "Doping only moves the Fermi level in the static crystal's bands, which is crude at 10²¹ per cm³. Phonon drag and polarons are left out, and whether the crystal can be so doped or so heated isn't calculated.", "The remaining notes are on the crystal's structure and ground state.", "In our tests on thirteen oxides of pentavalent V, the gap in r²SCAN was from 13% narrower than the measured one to 30% wider, and more often wider."], "caution": "Some of these results are doubtful; see the notes after them.", "values": {"net_doping_per_cm3": [1e+18, 1e+19, 1e+20, 1e+21], "seebeck_coefficient_microvolt_per_K": {"300 K": [712, 514, 317, 140], "600 K": [811, 613, 416, 226], "900 K": [868, 669, 471, 277]}, "seebeck_coefficient_with_scattering_by_density_of_states_microvolt_per_K": {"300 K": [656, 458, 263, 88], "600 K": [749, 551, 354, 168], "900 K": [816, 618, 420, 232]}, "seebeck_coefficient_by_axis_microvolt_per_K": {"a": {"300 K": [703, 505, 309, 131], "600 K": [802, 603, 406, 218], "900 K": [863, 664, 467, 274]}, "c": {"300 K": [753, 555, 357, 171], "600 K": [842, 643, 445, 250], "900 K": [880, 682, 484, 286]}}, "conductivity_over_relaxation_time_1e18_per_ohm_m_s": {"300 K": [0.0061, 0.061, 0.61, 5.8], "600 K": [0.0053, 0.053, 0.53, 5.1], "900 K": [0.0048, 0.048, 0.48, 4.7]}, "conductivity_over_relaxation_time_by_axis_1e18_per_ohm_m_s": {"a": {"300 K": [0.0075, 0.075, 0.74, 6.8], "600 K": [0.0061, 0.061, 0.6, 5.7], "900 K": [0.0053, 0.053, 0.53, 5.2]}, "c": {"300 K": [0.0032, 0.032, 0.33, 3.8], "600 K": [0.0038, 0.038, 0.38, 3.9], "900 K": [0.0038, 0.038, 0.38, 3.8]}}, "fermi_level_below_the_valence_band_top_eV": {"300 K": [-0.15, -0.09, -0.03, 0.05], "600 K": [-0.36, -0.24, -0.12, 0.01], "900 K": [-0.59, -0.41, -0.23, -0.05]}, "conductivity_mass_in_electron_masses": {"300 K": [4.6, 4.6, 4.7, 4.9], "600 K": [5.3, 5.3, 5.3, 5.5], "900 K": [5.8, 5.8, 5.8, 6.0]}, "seebeck_mass_in_electron_masses": {"300 K": [5.4, 5.4, 5.4, 5.5], "600 K": [5.9, 5.9, 5.9, 6.0], "900 K": [6.0, 6.0, 6.0, 6.1]}, "highest_power_factor_over_relaxation_time_1e10_W_per_m_K2_s": {"300 K": 11, "600 K": 26, "900 K": 36}, "doping_at_that_power_factor_per_cm3": {"300 K": 1e+21, "600 K": 1e+21, "900 K": 1e+21}, "seebeck_coefficient_at_that_power_factor_microvolt_per_K": {"300 K": 140, "600 K": 226, "900 K": 277}, "gap_of_these_bands_eV": 4.67}, "structure": {"cell": {"a": 7.03, "c": 6.154}, "sites": [["Y", "2a", 0, 0, 0], ["Y", "2c", 0, 0.5, 0.25], ["V", "2b", 0, 0, 0.5], ["P", "2d", 0, 0.5, 0.75], ["O", "8i", 0.1846, 0, 0.6786], ["O", "8i", 0.3275, 0, 0.0938]], "relaxed_in": "r²SCAN", "starting_structure": "a calculated one, made by putting other elements into a structure from the Materials Project or the Crystallography Open Database and relaxing it with the learned potential PET-OMat"}, "ground_state": {"method": "r²SCAN", "program": "dft", "energy_above_hull_meV_per_atom": 6, "magnetic_order": "none"}, "notes_on_the_results": {"notes": ["The bands are r²SCAN's, corrected by a fit to HSE06's own levels at 49 k-points. Near the edges the fit misses a point that is left out of it by about 1 meV, on average.", "The bands have a gap of 4.67 eV, against a gap of 3.43 eV in r²SCAN with spin–orbit coupling.", "Within 0.3 eV of their top, the valence bands have maxima at Γ (one valley), at a point near k = (0, 0, 0.38) (2 valleys, 0.18 eV lower) and at a point near k = (0, 0, 0.38) (2 valleys, 0.20 eV lower). Here k is in the reciprocal axes of the conventional cell. Valleys with a barrier of under 15 meV between them count as one.", "The highest power factor is sought among the dopings of 10¹⁷ to 10²¹ per cm³ that give the coefficient the carriers' own sign, and leave the Fermi level within 0.5 eV of the gap. At 300, 600 and 900 K it is still rising at one of those limits."]}, "run_times": {"this_property": ["r²SCAN+SOC single point with band energies, 2 runs (12 atoms, 4×4×4 k-mesh): 13 s (bands at 36 k-points) and 17 s (bands at 61 k-points) on 16 vCPUs (AMD EPYC).", "r²SCAN+SOC single point with band energies, 2 runs (12 atoms, 4×4×4 k-mesh): 16 s (bands at 4 k-points) and 19 s (bands at 6 k-points) on 4 vCPUs (AMD EPYC).", "Gaussian-process model of a hybrid's correction to the bands, 3 runs: 1 to 2 s each on 4 vCPUs (AMD EPYC), summing to 4 s.", "HSE06+SOC single point with band energies, 2 runs (12 atoms, 3×3×3 k-mesh, light settings): 63 s (bands at 19 k-points) and 1.7 min (bands at 24 k-points) on 16 vCPUs (AMD EPYC).", "BoltzTraP2, band interpolation and Boltzmann transport (12 atoms, 18 bands, 77 irreducible k-points): 8 s on 4 vCPUs (AMD EPYC).", "BoltzTraP2, band interpolation and search for valleys (12 atoms, 18 bands, 77 irreducible k-points): 3 s on 4 vCPUs (AMD EPYC).", "Together these used 55 vCPU-minutes."]}}